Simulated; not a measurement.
{"formula": "SiNF", "space_group": "Pmn2_1", "property": "effective masses", "method": {"name": "r²SCAN+rVV10 without spin–orbit coupling or phonons, as the bare bands' conductivity masses, averaged over each edge's carriers at 300 K", "program": "The DFT code and BoltzTraP2 26.3.1", "known_error": "In our tests against HSE06 with spin–orbit coupling, r²SCAN's mean masses were 8% off for the electrons of 12 semiconductors and 13% off for the holes of nine, which were mostly too light."}, "notes": ["The layers lie in the ac plane.", "A carrier's mass is the harmonic mean over directions.", "The distance to the next band is the least at one k-point, among the states within 0.1 eV of the edge.", "Coordinates of k are in the reciprocal axes of the conventional cell.", "The remaining notes are on the crystal's structure and ground state.", "The gap in r²SCAN+rVV10 is typically 20 to 30% too narrow, by our tests."], "caution": "The crystal's structure or ground state is in some doubt; see the notes after the results.", "structure": {"cell": {"a": 2.892, "b": 4.823, "c": 4.829}, "sites": [["Si", "2a", 0, 0.1114, 0], ["N", "2a", 0, 0.984, 0.3332], ["F", "2a", 0, 0.4399, 0.0243]], "relaxed_in": "r²SCAN+rVV10", "starting_structure": "a calculated one from the Alexandria database"}, "values": {"electron_mass_mₑ": 0.6, "electron_masses_by_direction_mₑ": {"along a": 0.25, "along c": 1.2, "along b": 9.3}, "electron_mass_within_layers_mₑ": 0.41, "electron_density_of_states_mass_mₑ": 2.4, "effective_density_of_conduction_states_at_300_K_per_cm3": 9.5e+19, "conduction_bottom_at": "zone-boundary point k = (0, 0.5, 0)", "distance_to_the_next_conduction_band_eV": 0.0, "hole_mass_mₑ": 1.4, "hole_masses_by_direction_mₑ": {"along c": 0.59, "along b": 3.7, "along a": 6.9}, "hole_mass_within_layers_mₑ": 1.1, "hole_density_of_states_mass_mₑ": 2.3, "effective_density_of_valence_states_at_300_K_per_cm3": 9e+19, "valence_top_at": "zone-boundary point k = (0, 0.5, 0)", "distance_to_the_next_valence_band_eV": 2.17}, "ground_state": {"method": "r²SCAN+rVV10", "program": "dft", "energy_above_hull_meV_per_atom": 13, "magnetic_order": "none"}, "notes_on_the_results": {"notes": ["The remaining notes are on the crystal's structure and ground state.", "The crystal lies 13 meV per atom above another structure of this formula, one from our own calculations in space group Pca2_1."]}, "run_times": {"this_property": ["r²SCAN+rVV10 single point with band energies, 6 runs (6 atoms, 128 k-points): from 5 s (bands at 1 k-point) to 11 s (bands at 281 k-points) on 4 vCPUs (AMD EPYC), summing to 48 s.", "BoltzTraP2, band interpolation and Boltzmann transport (6 atoms, 3 bands, 639 irreducible k-points): 11 s on 4 vCPUs (AMD EPYC).", "Together these used 3.9 vCPU-minutes."]}}